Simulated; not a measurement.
{"formula": "Ag4Au2Sn", "space_group": "C2/m", "property": "orbital make-up of the electronic states", "method": {"name": "r²SCAN, with Löwdin's projections of the states", "program": "our DFT code", "known_error": "In our tests on 61 crystals, our DFT code and VASP agreed within 0.05 eV on a centre and 1 point on a share nine times in ten, but another choice of orbitals often changes a share by 10 to 60% of itself, and typically moves a centre by 0.1 eV, or by 0.3 for an early metal's d and 0.7 for a metal's p."}, "notes": ["Our DFT code projects the states on free atoms' orbitals, made orthogonal by Löwdin's method, and our own script averages over energy, so counts and shares are approximate.", "A shell's centre is the mean energy of the middle 80% of its filled states, over all its element's atoms, and its marks are the means around their 10% and 90% points. Its count includes its share of the bonds, so a formally empty shell has one too.", "Energies are from the Fermi level, and states are counted down to −12 eV, or −17 for Sn 5s and Sn 5p. A shell may have gaps between its marks, so its centre is a mean and needn't be a level. Weight in a distant band can pull a mark far out, and the centre too.", "Densities of states are of both spins, and are converged to about 5%, except beside narrow peaks and in dips. Those at the Fermi level are averaged over about 0.1 eV, so beside a steep edge they take in its tail.", "These states are calculated without spin–orbit coupling, which would split Au 5d and Sn 5p."], "caution": "Some of these results are doubtful; see the notes after them.", "structure": {"cell": {"a": 6.62, "b": 7.987, "c": 5.083, "beta": 103.34}, "sites": [["Ag", "8j", 0.1003, 0.3191, 0.7782], ["Au", "4i", 0.2242, 0, 0.5964], ["Sn", "2a", 0, 0, 0]], "relaxed_in": "r²SCAN", "starting_structure": "a calculated one from the Alexandria database"}, "values": {"filled_shells": {"Ag 4d": {"electrons_per_atom": 9.9, "centre_eV": -4.86, "lower_mark_eV": -6.2, "upper_mark_eV": -3.4}, "Au 5d": {"electrons_per_atom": 9.8, "centre_eV": -4.51, "lower_mark_eV": -6.1, "upper_mark_eV": -3.1}, "Sn 5s": {"electrons_per_atom": 1.6, "centre_eV": -7.85, "lower_mark_eV": -9.7, "upper_mark_eV": -2.0}, "Sn 5p": {"electrons_per_atom": 3.2, "centre_eV": -3.63, "lower_mark_eV": -6.7, "upper_mark_eV": -0.6}}, "states_at_the_fermi_level_per_eV_per_atom": 0.21, "mean_states_per_eV_per_atom_in_ranges_from_the_fermi_level": {"−1.5 to 0 eV": 0.27, "−0.3 to 0 eV": 0.23, "0 to 0.3 eV": 0.21, "0 to 1.5 eV": 0.27}, "shares_at_the_fermi_level_percent": {"Sn 5p": 25, "Ag 4d": 10, "Au 5d": 7, "Sn 5s": 6, "the rest": 52}, "states_at_the_fermi_level_per_eV_per_atom_of_its_element": {"Ag 4d": 0.037, "Au 5d": 0.054, "Sn 5s": 0.087, "Sn 5p": 0.37}}, "ground_state": {"method": "r²SCAN", "program": "our DFT code", "energy_above_hull_meV_per_atom": 78, "magnetic_order": "none"}, "notes_on_the_results": {"notes": ["Within 1.5 eV of the Fermi level the density of states, per eV and atom and averaged over about 0.1 eV, is highest (0.33) at +1.45 eV. Within 1.5 eV of the Fermi level it is lowest (0.20) at +0.10 eV.", "The rest of the states lies in shells that aren't named, such as most elements' outer s, or in no orbital, as between the atoms. At the Fermi level it is so large that the named shells are a poor description. Most metals' empty p shells aren't projected on, so their neighbours' counts and shares take in part of that weight.", "The remaining notes are on the crystal's structure and ground state.", "The crystal's relaxation moved far from the starting structure."]}, "run_times": {"this_property": ["Our DFT code, r²SCAN single point with density of states (7 atoms, 7×7×7 k-mesh, 13×13×13 k-mesh for the density of states): 43 s on 16 vCPUs (Intel Xeon)."]}}